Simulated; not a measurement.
{"formula": "SrLa2Ir9", "space_group": "R-3m", "property": "plasma frequency and Fermi velocity", "method": {"name": "r²SCAN", "program": "The DFT code and BoltzTraP2 26.3.1", "known_error": "In our tests on 28 metals, its plasma frequencies missed the measured ones by 13% in the median and were mostly too high, most of all in the magnets Fe and FeSn, at 1.7 and 2.6 times the measured."}, "notes": ["BoltzTraP2 interpolated the bands from 663 irreducible k-points. The sums over the Fermi surface are at 300 K, without spin–orbit coupling. The plasma frequency is Drude's, unscreened. All electrons are taken to have one mean free path λ, which isn't calculated. Correlations that make electrons heavier are left out."], "structure": {"cell": {"a": 5.402, "c": 26.43}, "sites": [["Sr", "3a", 0, 0, 0], ["La", "6c", 0, 0, 0.1385], ["Ir", "3b", 0, 0, 0.5], ["Ir", "6c", 0, 0, 0.3306], ["Ir", "18h", 0.1633, 0.8367, 0.4131]], "relaxed_in": "r²SCAN", "starting_structure": "a calculated one from the Alexandria database"}, "values": {"plasma_frequency_eV": 3.02, "rms_fermi_velocity_1e5_m_per_s": 2.95, "resistivity_times_mean_free_path_1e-16_ohm_m2": 17.0, "lowest_plasma_frequency_eV": 2.9, "highest_plasma_frequency_eV": 3.07, "resistivity_times_mean_free_path_along_best_axis_1e-16_ohm_m2": 16.3, "resistivity_times_mean_free_path_along_worst_axis_1e-16_ohm_m2": 18.8}, "ground_state": {"method": "r²SCAN", "program": "dft", "energy_above_hull_meV_per_atom": 28, "magnetic_order": "none"}, "notes_on_the_results": {"notes": ["The plasma frequency is 3.07 eV in the ab plane and 2.90 along c, with a root mean square of 3.02. On their own k-mesh, these sums have 0.74 states per eV and atom at the Fermi level.", "The resistivity times λ is 16.3 × 10⁻¹⁶ Ω m² in the ab plane and 18.8 along c, with a harmonic mean of 17.0."]}, "run_times": {"this_property": ["r²SCAN single point with band energies (12 atoms, 242 k-points, bands at 48 k-points): 22 s on 4 vCPUs (AMD EPYC).", "r²SCAN single point with band energies, 6 runs (12 atoms, 242 k-points): from 9 s (bands at 98 k-points) to 46 s (bands at 663 k-points) on 16 vCPUs (AMD EPYC), summing to 2.8 min.", "BoltzTraP2, band interpolation and Boltzmann transport, 4 runs (12 atoms, 10 bands): from 2 s (48 irreducible k-points) to 6 s (663 irreducible k-points) on 4 vCPUs (AMD EPYC), summing to 14 s.", "Together these used 46 vCPU-minutes."]}}